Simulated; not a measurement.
{"property": "migration barrier, by several methods", "host": "ZnSe", "host_structure": "zinc-blende", "defect": "interstitial F", "charge": -1, "unpaired_electrons": 0, "definition": "The highest point of the lowest path that was found on which the guest can travel without end in at least one direction, counted from the defect's lowest form (a form is a relaxed local minimum), at a fixed charge and spin. As for diffusion in equilibrium, the path needn't pass through that form, though a guest that starts there has to get out of it first. The guest may take a host atom's site while that atom stays beside it (within 3.3 Å for the lowest form, unless the path has a lower one, and about 4.7 Å on the way, or 0.3 Å more in the larger cell). It leaves out the energy to form the defect, and any trapping at others. That path is r²SCAN's, for travel in all three dimensions. A rough first look in r²SCAN tried the charges +1 and −1. This one was taken as the lowest of those over part of the gap. It needn't be the stable one at a given Fermi level.", "in_every_method": "The structures are r²SCAN's, in fixed supercells on the host's r²SCAN lattice, and the other methods' values are at those. A method shares the doubts of those that it builds on. There is no zero-point, thermal or spin–orbit term, and the two functionals have no added dispersion term. The values are for supercells with no spin polarisation, and a state with opposite moments on two parts of the defect can be lower. A charged cell has a uniform background, and no correction, which would nearly cancel in a barrier.", "check_against_measurements": "Only the two functionals were set against measurements of anything like this defect. The search can miss a lower form or path, which no later method would mend, and a measured barrier can include trapping or be along a harder direction.", "methods": [{"method": "r²SCAN", "program": "dft", "how": "Plane-wave PAW DFT, on the host's r²SCAN lattice, with the supercell fixed and all atoms free. Forms were relaxed from many starts and joined by climbing-image elastic bands, in r²SCAN at 420 eV, in 64 sites with 2×2×2 k-points. The search then went on from its low forms and hops in 128 sites with one mean-value k-point. In all it took 36 relaxations and 7 bands in r²SCAN. r²SCAN's barrier is from single points on the deciding structures, at 520 eV with 2×2×2 k-points. Those runs were made earlier, and aren't among the times below.", "known_error": "It missed 10 loosely measured barriers of interstitials, most in nitrides, by 0.43 eV on average (at worst 1.15 too low).", "barrier_eV": 1.29}, {"method": "HSE06", "program": "dft", "how": "r²SCAN's value, plus the change from r²SCAN to HSE06 in self-consistent single points, in 64 sites at 520 eV with 2×2×2 k-points.", "known_error": "With its own structures it did about as well as r²SCAN on those.", "barrier_eV": 1.23}, {"method": "RPA+ on r²SCAN's orbitals", "program": "dft", "how": "r²SCAN's value, plus the change from r²SCAN to exact exchange with random-phase correlation and a local short-range correction, evaluated once on r²SCAN's orbitals. That is for the whole cell of 64 sites at 500 eV, without the cores' correlation, at the one k-point (½, ½, 0).", "known_error": "It wasn't checked on this sort of defect, and was no nearer than r²SCAN to other guests' measured barriers. Another k-point moved its change by up to 0.24 eV in a test with a small gap, and by 0.03 or less in four others.", "barrier_eV": 1.29, "each_run_with_its_scf": ["39.3 minutes on 32 vCPUs, with 25 GiB", "31.3 minutes on 32 vCPUs, with 25 GiB"]}, {"method": "RPA+ on HSE06's orbitals", "program": "dft", "how": "HSE06's value, plus the change from HSE06 to exact exchange with random-phase correlation and a local short-range correction, evaluated once on HSE06's orbitals. That is for the whole cell of 64 sites at 500 eV, without the cores' correlation, at the one k-point (½, ½, 0).", "known_error": "It wasn't checked on this sort of defect, and was no nearer than r²SCAN to other guests' measured barriers. Other k-points moved its change by up to 0.05 eV in five hops in Si and Ge.", "barrier_eV": 1.29, "each_run_with_its_scf": ["43.7 minutes on 32 vCPUs, with 33 GiB", "47.0 minutes on 32 vCPUs, with 33 GiB"]}, {"method": "CCSD(T) embedded in RPA+", "program": "dft", "how": "The value in RPA+ on HSE06's orbitals, plus the change when coupled cluster with singles, doubles and perturbative triples replaces it for 48 electrons on and around 1 F and 4 Zn, in the same cell and at the same k-point. It keeps about 8 to 11 virtual natural orbitals for each occupied one, with an MP2 correction for more. The rest of the crystal stays in RPA+.", "known_error": "It wasn't checked on this sort of defect, and was no nearer than r²SCAN to other guests' measured barriers. A larger region or more virtual orbitals moved it by up to 0.03 eV in five simple closed-shell hops.", "barrier_eV": 1.28, "each_run_with_its_scf_and_rpa": ["81.0 minutes on 32 vCPUs, with 38 GiB", "90.5 minutes on 32 vCPUs, with 38 GiB"]}], "warnings_in_those_runs": {"correlation_precision": "With these settings, the correlated method runs partly below double precision."}, "structures": {"about": "r²SCAN's places in the smaller cell, in Å, of the atoms near the change, at the minimum and then at the saddle, where like atoms are paired by nearness. The saddle needn't lie beside the minimum, so the arrows needn't show a single hop, and an atom's periodic image may be nearer to the guest than the place that is shown. A star marks CCSD(T)'s region.", "unit_cell_ang": [[5.666, 0.0, 0.0], [0.0, 5.666, 0.0], [0.0, 0.0, 5.666]], "supercell_ang": [[0.0, -11.332, 0.0], [-11.332, 0.0, 0.0], [0.0, 0.0, -11.332]], "atoms": ["F* 0.00 0.00 0.00 → 1.41 -1.41 0.95", "Zn* 1.27 -1.28 -1.28 → 1.41 -1.41 -1.07", "Zn* 1.28 1.29 1.28 → 1.48 1.33 1.36", "Zn* -1.29 -1.28 1.29 → -1.34 -1.48 1.36", "Zn* -1.30 1.29 -1.29 → -1.42 1.41 -1.42", "Se -0.01 -2.95 0.00 → -0.26 -3.08 -0.14", "Se 2.95 0.00 0.00 → 3.07 0.25 -0.14", "Zn 1.42 -4.28 1.43 → 1.34 -4.16 1.36", "Zn 4.28 -1.42 1.43 → 4.15 -1.34 1.36", "Se 2.82 -2.83 2.83 → 2.85 -2.85 2.83", "Se -0.01 0.01 2.95 → -0.04 0.03 2.83", "Se -0.01 0.01 -2.96 → 0.04 -0.04 -2.74", "Se -0.01 2.96 0.00 → 0.01 2.82 0.00", "Se -2.96 0.00 0.00 → -2.83 -0.01 0.00", "Zn 1.42 -1.43 4.29 → 1.41 -1.41 4.19"]}, "run_times": ["r²SCAN single point, in the DFT code, 2 runs (65 atoms): 33 to 37 s each on 16 vCPUs (AMD EPYC).", "HSE06 single point, in the DFT code, 2 runs (65 atoms): 177 to 187 s each on 16 vCPUs (AMD EPYC).", "RPA+ single point on r²SCAN's orbitals, in the DFT code, 2 runs (65 atoms): 1,877 to 2,359 s each on 32 vCPUs (AMD EPYC).", "RPA+ single point on HSE06's orbitals, in the DFT code, 2 runs (65 atoms): 2,624 to 2,824 s each on 32 vCPUs (AMD EPYC).", "CCSD(T) within RPA+ single point on HSE06's orbitals, in the DFT code, 2 runs (65 atoms): 4,861 to 5,431 s each on 32 vCPUs (AMD EPYC)."]}